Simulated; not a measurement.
{"molecule": "NOI", "what": "The cross section and rate for the ionisation of iodooxonitrogen by electrons, with its polarisability, in the gas", "formula": "INO", "about": "Each species is calculated as one molecule in vacuum, in its lowest form found. Molecules are chosen to fill series, and some have never been made.", "series": ["The ions of MOI, in the gas", "The ions of N(O)X, in the gas"], "method": {"structure": "The lowest form found of the neutral, a singlet, from starts that the learned potential OrbMol-v2 proposed. It was relaxed in ωB97X-D3(BJ), in PySCF.", "cross_section": "The binary-encounter-Bethe (BEB) model of Kim and Rudd (Phys. Rev. A 50, 3954), a formula with no fitted constant, on the binding and kinetic energies of Hartree–Fock orbitals from PySCF 2.15.1. Those are in def2-TZVP. The level with the largest share (92%) of the orbital that ωB97X-D3(BJ)'s ion lacks is moved to ωB97M-V's vertical ionisation energy, as is any that lies above that, and the others keep Hartree–Fock's energies, which are often too deep. The rates depend strongly on those levels, so they're rougher than the peak. It's the total over all the ions that a collision gives, but leaves out excitation followed by autoionisation. Orbitals of like energies are listed together. Atoms beyond Ne have that basis uncontracted, and SBKJC core potentials, after Huo and Kim (Chem. Phys. Lett. 319, 576). Ionisation from those cores is left out.", "on_G₀W₀'s_levels": "The same sum, on ωB97X-D3(BJ)'s orbitals in that basis, with their binding energies from PySCF's G₀W₀ (density-fitted, by analytic continuation), and with no level moved. Each estimates a band of the photoelectron spectrum, without spin–orbit coupling, though beyond about 20 eV a real band often breaks up into satellites. Levels that DFT puts deeper than 40 eV only keep DFT's energies, and are marked so. A level's make-up is Löwdin's, in the free atoms' orbitals.", "dipole_and_polarisability": "ωB97M-V without its VV10 term, in PySCF, with all electrons in x2c-TZVPPall and diffuse functions. The polarisability is the electronic part alone, from the dipole in small static fields."}, "checks_against_measurements": ["On 13 measured peak cross sections of main-group molecules (etchants, CO2 and halides of Si, Ga, Ge and Sn), BEB on Hartree–Fock's levels is off by a mean of 1.54 Å² (20.6%), and it misses the limits that were set beforehand (20% in values, 50% in their differences, and 85% of those with the right sign). Its mean signed error is -9.8%, and its largest is 3.71 Å². Its differences between related molecules are 38% off, and 10 of the 11 that are clearly not zero have the right sign. On those 13, BEB on G₀W₀'s levels is off by 22.7%, and misses the limits too. On 7 more (alcohols, oxides of nitrogen and C2H2), which are too few to judge, the two are off by 12.5% and 20.6%, or 16.1% and 19.5% with a rough value for SiMe4.", "The rates, and the cross sections away from the peak, aren't checked.", "On 240 measured photoelectron bands up to 20 eV, of 50 small closed-shell molecules with no metal (matched in order), G₀W₀ is off by a mean of 0.24 eV (1.6%) and at most 1.0 eV, which passes the limit of 3% that was set beforehand. On 58 measured first bands of closed shells, many with heavy atoms, G₀W₀ is off by a mean of 0.15 eV (1.3%) and at most 0.5 eV, which passes the limit of 3% that was set beforehand. Radicals' aren't checked.", "On 16 measured polarisabilities (of hydrides, halides, three metallocenes and OsO4), ωB97M-V is off by a mean of 0.31 Å³ (3.6%), which passes the limit of 6% that was set beforehand, as do its trends. It had no case like this one, so this counts as unchecked."], "vertical_ionisation_energy_eV": {"ωB97M-V": 9.49, "PBE0-D3(BJ)": 9.58, "r²SCAN-D4": 9.6, "B2GP-PLYP-D3(BJ)": 9.56, "CCSD(T)": 9.64}, "Hartree–Fock_orbitals_[binding_eV,kinetic_eV,electrons]": [[10.1, 24.5, 2, "moved to the ionisation energy"], [10.2, 13.9, 2], [10.3, 28.3, 2], [19.5, 53.3, 2], [20.1, 51.2, 2], [20.7, 58.1, 2], [24.0, 31.0, 2], [27.4, 64.6, 2], [45.6, 77.2, 2], [430.7, 602.5, 2], [564.5, 794.5, 2]], "BEB_cross_section_Å²": {"10 eV": 0.0869, "12 eV": 1.01, "15 eV": 2.39, "20 eV": 4.03, "30 eV": 6.22, "50 eV": 7.82, "70 eV": 8.01, "100 eV": 7.62, "200 eV": 5.91, "500 eV": 3.42, "1000 eV": 2.07}, "its_peak": {"eV": 66, "Å²": 8.02}, "BEB_rate_coefficient_for_Maxwellian_electrons_m³_per_s": {"kT = 2 eV": {"value": 4.3e-16, "with_the_methods'_highest_and_lowest_ionisation_energies": [4.1e-16, 4.3e-16]}, "kT = 3 eV": {"value": 3e-15, "with_the_methods'_highest_and_lowest_ionisation_energies": [2.9e-15, 3e-15]}, "kT = 5 eV": {"value": 1.6e-14, "with_the_methods'_highest_and_lowest_ionisation_energies": [1.6e-14, 1.6e-14]}, "kT = 10 eV": {"value": 6.8e-14, "with_the_methods'_highest_and_lowest_ionisation_energies": [6.7e-14, 6.8e-14]}}, "on_G₀W₀'s_levels": {"G₀W₀_levels_[binding_eV,kinetic_eV,electrons,make-up]": [[9.9, 15.0, 2, "96% I 5p"], [9.9, 19.7, 2, "89% I 5p"], [9.9, 36.0, 2, "58% I 5p"], [17.6, 58.3, 2, "31% N 2p, 26% O 2p"], [18.0, 52.7, 2, "54% O 2p, 30% N 2p"], [18.4, 56.2, 2, "58% O 2p, 39% N 2p"], [21.1, 41.2, 2, "53% I 5s, 22% O 2p"], [23.3, 53.6, 2, "26% I 5s, 25% N 2s"], [38.8, 78.4, 2, "46% O 2s, 26% N 2s"], [398.3, 601.6, 2, "100% N 1s", "DFT's"], [527.6, 793.7, 2, "100% O 1s", "DFT's"]], "BEB_cross_section_Å²": {"10 eV": 0.0481, "12 eV": 1.07, "15 eV": 2.46, "20 eV": 4.22, "30 eV": 6.66, "50 eV": 8.37, "70 eV": 8.58, "100 eV": 8.17, "200 eV": 6.33, "500 eV": 3.67, "1000 eV": 2.22}, "its_peak": {"eV": 66, "Å²": 8.59}, "BEB_rate_coefficient_for_Maxwellian_electrons_m³_per_s": {"kT = 2 eV": 4.5e-16, "kT = 3 eV": 3.1e-15, "kT = 5 eV": 1.7e-14, "kT = 10 eV": 7.2e-14}, "agreement": "Its first level, at 9.85 eV, is 1% above ωB97M-V's vertical ionisation energy without its spin–orbit shift. Its peak is 7% above that on Hartree–Fock's levels, and its rate at kT = 3 eV is 4% above theirs."}, "in_ωB97M-V": {"dipole_moment_D": 1.69, "mean_polarisability_Å³": 8.47}, "atoms_in_ωB97X-D3(BJ)_Å": "N 0.000 0.000 0.000; O 0.605 0.203 -0.937; I 0.992 -1.420 1.504", "run_times": ["ωB97X-D3(BJ) relaxations of a neutral species, with its vibrations, and its single points in four functionals and with spin–orbit coupling, and its ions at that structure, its Hartree–Fock orbitals and its dipole in small fields, in PySCF (3 atoms): 221 s on 4 vCPUs (AMD EPYC).", "ωB97X-D3(BJ) single points of a neutral and its cation, with the neutral's Hartree–Fock orbitals and G0W0 levels, in PySCF (3 atoms): 17 s on 4 vCPUs (AMD EPYC)."]}